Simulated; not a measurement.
{"formula": "C15H7NO3S", "space_group": "P-1", "property": "electric field gradients and quadrupole couplings", "method": {"name": "r²SCAN+rVV10", "program": "dft", "known_error": "In our tests on 74 crystals, 83 quadrupole couplings of various elements lay typically 10% from the measured ones, and within 25% four times in five, though small ones can be far off."}, "notes": ["The gradients are for atoms at rest. Vzz is the tensor's principal value of largest size. A coupling is the size of eQVzz/h, for the isotope's tabulated quadrupole moment Q (Stone, IAEA, INDC(NDS)-0833, 2021). A site's number counts its element's sites in the structure's order.", "Our tests had no ²H, and no ¹⁴N in a molecule. Where water or a CH₃, NH₃ or NH₄ group turns, a measured coupling is an average, and can be far smaller."], "caution": "Some of these results are doubtful; see the notes after them.", "structure": {"cell": {"a": 7.102, "b": 7.003, "c": 12.661, "alpha": 75.43, "beta": 77.74, "gamma": 71.31}, "sites": [["C", "2i", -0.0026, 0.0444, 0.3396], ["C", "2i", 0.1102, 0.5741, 0.2649], ["C", "2i", 0.1323, 0.079, 0.2687], ["C", "2i", 0.1639, 0.4653, 0.3655], ["C", "2i", 0.256, 0.6297, 0.1788], ["C", "2i", 0.2641, 0.2283, 0.0822], ["C", "2i", 0.2951, 0.1171, 0.1879], ["C", "2i", 0.3491, 0.9156, 0.862], ["C", "2i", 0.3645, 0.4145, 0.3811], ["C", "2i", 0.3774, 0.3814, 0.8921], ["C", "2i", 0.3808, 0.8056, 0.9689], ["C", "2i", 0.4243, 0.2663, 0.0023], ["C", "2i", 0.4584, 0.5748, 0.1947], ["C", "2i", 0.4921, 0.0442, 0.2148], ["C", "2i", 0.4897, 0.533, 0.7019], ["H", "2i", 0.0436, 0.3874, 0.7499], ["H", "2i", 0.054, 0.4168, 0.4311], ["H", "2i", 0.1214, 0.9872, 0.5978], ["H", "2i", 0.1139, 0.2911, 0.0602], ["H", "2i", 0.1993, 0.9669, 0.8394], ["H", "2i", 0.3342, 0.5767, 0.6894], ["H", "2i", 0.482, 0.0431, 0.7032], ["O", "2i", 0.2034, 0.4419, 0.8722], ["O", "2i", 0.2887, 0.2553, 0.5608], ["O", "2i", 0.4022, 0.7438, 0.4988], ["N", "2i", 0.4213, 0.3013, 0.4877], ["S", "2i", 0.1685, 0.7645, 0.0567]], "relaxed_in": "r²SCAN+rVV10", "starting_structure": "a measured one from the Crystallography Open Database"}, "values": {"sites": {"C1": {"Vzz_1e21_V_per_m2": -2.6, "asymmetry": 0.1}, "C2": {"Vzz_1e21_V_per_m2": 2.74, "asymmetry": 0.42}, "C3": {"Vzz_1e21_V_per_m2": -2.36, "asymmetry": 0.07}, "C4": {"Vzz_1e21_V_per_m2": 3.38, "asymmetry": 0.28}, "C5": {"Vzz_1e21_V_per_m2": -2.73, "asymmetry": 0.7}, "C6": {"Vzz_1e21_V_per_m2": 3.48, "asymmetry": 0.21}, "C7": {"Vzz_1e21_V_per_m2": 1.99, "asymmetry": 0.9}, "C8": {"Vzz_1e21_V_per_m2": 2.51, "asymmetry": 0.35}, "C9": {"Vzz_1e21_V_per_m2": -2.89, "asymmetry": 0.79}, "C10": {"Vzz_1e21_V_per_m2": 4.17, "asymmetry": 0.14}, "C11": {"Vzz_1e21_V_per_m2": -2.62, "asymmetry": 0.45}, "C12": {"Vzz_1e21_V_per_m2": 1.89, "asymmetry": 0.29}, "C13": {"Vzz_1e21_V_per_m2": 1.82, "asymmetry": 0.21}, "C14": {"Vzz_1e21_V_per_m2": 3.49, "asymmetry": 0.21}, "C15": {"Vzz_1e21_V_per_m2": 3.75, "asymmetry": 0.21}, "H1": {"Vzz_1e21_V_per_m2": 2.78, "asymmetry": 0.09, "isotope": "2H", "quadrupole_coupling_size_MHz": 0.192, "highest_NQR_line_MHz": 0.148}, "H2": {"Vzz_1e21_V_per_m2": 2.89, "asymmetry": 0.03, "isotope": "2H", "quadrupole_coupling_size_MHz": 0.2, "highest_NQR_line_MHz": 0.152}, "H3": {"Vzz_1e21_V_per_m2": 3.16, "asymmetry": 0.01, "isotope": "2H", "quadrupole_coupling_size_MHz": 0.219, "highest_NQR_line_MHz": 0.165}, "H4": {"Vzz_1e21_V_per_m2": 2.79, "asymmetry": 0.04, "isotope": "2H", "quadrupole_coupling_size_MHz": 0.193, "highest_NQR_line_MHz": 0.147}, "H5": {"Vzz_1e21_V_per_m2": 2.81, "asymmetry": 0.08, "isotope": "2H", "quadrupole_coupling_size_MHz": 0.194, "highest_NQR_line_MHz": 0.149}, "H6": {"Vzz_1e21_V_per_m2": 2.81, "asymmetry": 0.02, "isotope": "2H", "quadrupole_coupling_size_MHz": 0.194, "highest_NQR_line_MHz": 0.147}, "H7": {"Vzz_1e21_V_per_m2": 2.75, "asymmetry": 0.04, "isotope": "2H", "quadrupole_coupling_size_MHz": 0.19, "highest_NQR_line_MHz": 0.144}, "O1": {"Vzz_1e21_V_per_m2": -17.0, "asymmetry": 0.08, "isotope": "17O", "quadrupole_coupling_size_MHz": 10.5, "highest_NQR_line_MHz": 3.15}, "O2": {"Vzz_1e21_V_per_m2": -21.9, "asymmetry": 0.71, "isotope": "17O", "quadrupole_coupling_size_MHz": 13.6, "highest_NQR_line_MHz": 3.77}, "O3": {"Vzz_1e21_V_per_m2": -22.1, "asymmetry": 0.68, "isotope": "17O", "quadrupole_coupling_size_MHz": 13.7, "highest_NQR_line_MHz": 3.82}, "N": {"Vzz_1e21_V_per_m2": -2.47, "asymmetry": 0.08, "Vzz_axis": "at 61° to its shortest bond (to O)", "isotope": "14N", "quadrupole_coupling_size_MHz": 1.22, "highest_NQR_line_MHz": 0.938}, "S": {"Vzz_1e21_V_per_m2": 17.5, "asymmetry": 0.86, "isotope": "33S", "quadrupole_coupling_size_MHz": 29.4, "highest_NQR_line_MHz": 16.4}}}, "ground_state": {"method": "r²SCAN+rVV10", "program": "dft", "energy_above_hull_meV_per_atom": 426, "magnetic_order": "none"}, "notes_on_the_results": {"notes": ["By Löwdin's projections, N's p orbital along the axis of Vzz holds 1.13 electrons, and the two across it 1.06 each on average. These counts move charge from anions to cations, so they compare only between sites with like neighbours, and to about 0.03 electron. In our tests an imbalance of under 0.2 electron followed the gradient poorly.", "Where the asymmetry is near 1, Vzz's sign and axis say little.", "The remaining notes are on the crystal's structure and ground state.", "Its volume ends 6% smaller than in the measured structure from which it began. The calculation leaves out thermal and zero-point expansion.", "In our tests on crystals of molecules, so narrow a gap in r²SCAN+rVV10 was typically 25 to 40% narrower than HSE06's, which may itself be too narrow."]}, "run_times": {"this_property": ["r²SCAN+rVV10 single point with electric field gradients (54 atoms, 80 k-points): 18 s on 16 vCPUs (AMD EPYC).", "r²SCAN+rVV10 single point (54 atoms, 80 k-points): 47 s on 16 vCPUs (AMD EPYC).", "Together these used 17 vCPU-minutes."]}}